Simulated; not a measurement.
{"formula": "FeGeO", "space_group": "Amm2", "property": "phonon spectrum", "method": {"name": "harmonic phonons by finite displacements in r²SCAN", "program": "Our DFT code for the forces and phonopy 4.13 for the interpolation, with our own scripts for the force constants and sums", "known_error": "In our tests of r²SCAN, 11 of 136 crystals with a measured structure had an imaginary mode, and in 7 crystals whose lowest mode was at 20i to 73i cm⁻¹, VASP's lay within 9 cm⁻¹ of it."}, "notes": ["The force constants are from frozen waves at 16 distinct wavevectors, on a superlattice that is at least 11 Å across.", "Its magnetic state has less symmetry than its space group, as has any distortion that comes with it, which can split modes, and where it makes two kinds of one named point, the softer is listed.", "The electrons are smeared by 0.15 eV, which weakens any anomaly that comes from the Fermi surface.", "The zone's boundary is listed only where a wave doubles the cell.", "The k-points can move a metal's low modes far: in our tests a denser mesh raised one by half in one metal, and made a large imaginary one real in another.", "The dispersion's lines are in the reciprocal axes of the conventional cell, and run from Γ up to the wave that doubles the primitive cell. A point with * is interpolated, which is least sure for the lowest branches, and can make a real mode imaginary. The moments make some equivalent directions unlike. Each line is only one of those, and its indices don't say which.", "A negative frequency is an imaginary one.", "Wavevectors q are in the reciprocal axes of the conventional cell.", "The remaining notes are on the crystal's structure and ground state.", "Without a U, r²SCAN can turn an insulating oxide or halide with moments into a metal.", "r²SCAN can give a metal moments that are too large, or that the real one lacks, and can choose the wrong order."], "caution": "Some of these results are doubtful; see the notes after them.", "values": {"has_imaginary_modes": true, "most_imaginary_frequency_cm-1": -69, "most_imaginary_at": "q = (1/2, 1/2, 0)", "highest_frequency_cm-1": 504, "optical_frequencies_at_gamma_cm-1": [51, 71, 72, 75, 89, 106, 124, 187, 217, 359, 362, 363, 427, 434, 451], "frequencies_at_zone_boundary_cm-1": {"q = (0, 1/2, 1/2)": [-60, -45, 106, 124, 128, 132, 142, 149, 164, 190, 190, 201, 326, 398, 413, 426, 470, 475], "q = (1/2, 1/2, 1/2)": [-55, -45, 106, 126, 130, 132, 134, 154, 165, 175, 197, 201, 329, 399, 413, 425, 470, 475], "q = (1/2, 0, 1)": [-41, 13, 64, 108, 110, 110, 111, 154, 157, 181, 194, 218, 370, 373, 375, 447, 501, 503], "q = (0, 0, 1)": [-22, 16, 65, 103, 108, 110, 130, 136, 161, 188, 197, 207, 372, 376, 377, 442, 500, 504], "q = (1/2, 0, 0)": [33, 39, 39, 41, 62, 86, 87, 98, 103, 127, 160, 225, 359, 365, 379, 429, 430, 442]}, "dispersion_cm-1": {"(ζ, 0, 0)": {"ζ = 0": [0, 0, 0, 51, 71, 72, 75, 89, 106, 124, 187, 217, 359, 362, 363, 427, 434, 451], "ζ = 1/8*": [8, 10, 23, 52, 64, 74, 77, 90, 105, 125, 183, 219, 359, 363, 364, 428, 434, 450], "ζ = 1/4*": [17, 20, 43, 52, 57, 77, 82, 94, 105, 126, 173, 222, 359, 364, 370, 428, 433, 447], "ζ = 3/8*": [26, 30, 45, 49, 57, 84, 85, 96, 104, 127, 164, 224, 359, 365, 376, 428, 431, 444], "ζ = 1/2": [33, 39, 39, 41, 62, 86, 87, 98, 103, 127, 160, 225, 359, 365, 379, 429, 430, 442]}, "(0, ζ, 0)": {"ζ = 0": [0, 0, 0, 51, 71, 72, 75, 89, 106, 124, 187, 217, 359, 362, 363, 427, 434, 451], "ζ = 1/4*": [18, 56, 80, 81, 106, 108, 115, 124, 131, 144, 200, 215, 343, 383, 397, 422, 425, 440], "ζ = 1/2": [-56, 81, 106, 122, 126, 151, 154, 156, 156, 185, 192, 202, 326, 403, 432, 441, 460, 466], "ζ = 2/3*": [-64, 96, 119, 125, 135, 140, 150, 151, 162, 186, 193, 200, 329, 404, 424, 432, 475, 484], "ζ = 3/4*": [-58, 102, 103, 120, 128, 133, 146, 148, 154, 184, 196, 201, 341, 406, 409, 423, 481, 489], "ζ = 1": [-22, 16, 65, 103, 108, 110, 130, 136, 161, 188, 197, 207, 372, 376, 377, 442, 500, 504]}, "(0, 0, ζ)": {"ζ = 0": [0, 0, 0, 51, 71, 72, 75, 89, 106, 124, 187, 217, 359, 362, 363, 427, 434, 451], "ζ = 1/4*": [28, 37, 59, 69, 71, 81, 96, 109, 114, 129, 196, 218, 362, 364, 366, 439, 450, 458], "ζ = 1/2": [40, 42, 70, 89, 97, 97, 113, 121, 144, 156, 208, 218, 366, 369, 370, 438, 481, 489], "ζ = 3/4*": [16, 30, 68, 104, 106, 112, 125, 129, 151, 179, 210, 211, 371, 373, 374, 439, 498, 504], "ζ = 1": [-22, 16, 65, 103, 108, 110, 130, 136, 161, 188, 197, 207, 372, 376, 377, 442, 500, 504]}}, "density_of_states": {"bin_width_cm-1": 40, "percent_of_modes": [2, 7, 16, 21, 11, 6, 0, 0, 4, 8, 10, 8, 3], "percent_imaginary": 4.1}, "mean_frequency_cm-1": null, "zero_point_energy_meV_per_atom": null, "vibrational_entropy_J_per_K_mol_atoms": null, "isochoric_heat_capacity_J_per_K_mol_atoms": null}, "structure": {"cell": {"a": 10.194, "b": 2.859, "c": 5.404}, "sites": [["Fe", "4c", 0.1963, 0, 0], ["Ge", "2a", 0, 0, 0.3315], ["Ge", "2b", 0.5, 0, 0.7006], ["O", "4c", 0.2894, 0, 0.6921]], "relaxed_in": "r²SCAN", "starting_structure": "a calculated one from the Alexandria database"}, "ground_state": {"method": "r²SCAN", "program": "our DFT code", "energy_above_hull_meV_per_atom": 300, "magnetic_order": "antiferromagnetic"}, "notes_on_the_results": {"notes": ["The imaginary modes weren't calculated again with more k-points, although too few can make one where the bands are steep.", "There are imaginary modes at 10 of the 16 wavevectors that were calculated. The lowest calculated mode is 69i cm⁻¹ at q = (1/2, 1/2, 0). It has 86% of its kinetic energy on Ge and 11% on O, and moves the atoms mostly along a. Ge moves furthest. So in r²SCAN the crystal would distort at 0 K, but that functional can invent such a mode in a magnetic metal. In our test it gave a stable ferromagnet (hcp Co) a mode of about 250i cm⁻¹ in two codes, where PBEsol has a real one at 266 cm⁻¹.", "The sums over the modes don't count as values, since they need every mode to be real. With every imaginary mode, which is 4.1% of all, taken as a real one of the same size, the sums over the zone give a mean frequency of 223 cm⁻¹, a zero-point energy of 41.4 meV per atom, and at 298 K an entropy of 30.8 and a heat capacity of 22.1 J/(K·mol of atoms). The lowest gap in the spectrum runs from 228 to 321 cm⁻¹.", "The forces are those of its calculated antiferromagnetic order at 0 K.", "The remaining notes are on the crystal's structure and ground state.", "Against the structure on which the magnetic orders were first compared, the lowest one's relaxation strains the crystal by up to 3.9% and shifts atoms by up to 0.09 Å."]}, "run_times": {"this_property": ["Our DFT code, r²SCAN single point, 197 runs (spin-polarised): from 40 s (12 atoms, 768 k-points) to 14 min (48 atoms, 192 k-points) on 16 vCPUs, summing to 14 h.", "phonopy, phonon spectrum and thermal properties from given force constants (6 atoms): 2 s on 4 vCPUs (AMD EPYC).", "phonopy, phonon density of states from given force constants (6 atoms): 2 s on 4 vCPUs (AMD EPYC).", "phonopy, phonon dispersion from given force constants (6 atoms): 2 s on 4 vCPUs (AMD EPYC).", "Together these used 217 vCPU-hours."]}}